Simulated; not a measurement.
{"formula": "Rb2Au2PaTe4", "space_group": "C2/m", "property": "relaxed structure and formation energy", "method": {"name": "r²SCAN+rVV10", "program": "dft", "known_error": "On compounds of Pa to Cm in our tests, with or without rVV10, it missed over 50 measured formation enthalpies by 0.07 to 0.08 eV per atom and 147 volumes by 2.2% on average. Its competing phases and elements may have used any of our builds. Put on one zero, their energies agreed within 0.13 meV per atom in nine of ten, but about one magnetic run in fifty ended in another state."}, "notes": ["A learned potential took the relaxation's first steps, and DFT finished it. No distortion of lower symmetry was looked for, except any that an order of spins or orbitals brings, so the crystal may be unstable against one.", "The hull is built from a list of measured and predicted phases of these elements, in the same method. Most of those were relaxed by a learned potential and then loosely by DFT, which in a few left the potential's cell as it was.", "In our tests the cohesive energies of 22 transition metals missed by 0.4 eV per atom on average, and a compound carries its elements' errors in proportion.", "In our tests the cohesive energies of Th to Cm missed by up to 1 eV per atom.", "A label such as Te1 counts that element's sites, in the structure's order.", "The formation energy is relative to bcc Rb, fcc Au, tetragonal Pa and trigonal Te.", "Our list of phases has no other structure of this formula, so none was compared.", "Few compounds of Pa have been made, so a missing competing phase is likelier than usual.", "A partly filled 5f shell has several states in r²SCAN, and a calculation can end in one that is up to 0.1 eV per atom above the lowest, with another gap and another ranking of the magnetic orders.", "The moments on protactinium are the spins alone, without the orbital moment, which opposes the spin and is usually as large or larger. The real moments on protactinium, and their order, may be quite different, or they may vanish.", "Protactinium has no stable isotope, so this crystal is radioactive.", "With moments on an open 5f shell, the gap in r²SCAN+rVV10 was typically one to two thirds of HSE06's in our tests, both without spin–orbit coupling, which may narrow them.", "r²SCAN+rVV10 can choose the wrong magnetic order, or give one to a crystal that really has none."], "caution": "Some of these results are doubtful; see the notes after them.", "values": {"formation_energy_eV_per_atom": -0.871, "energy_above_hull_meV_per_atom": 23, "cohesive_energy_eV_per_atom": 3.78, "band_gap_eV": 0.59, "gap_is_direct": true, "least_direct_gap_eV": 0.59, "density_g_per_cm3": 7.01, "volume_Å3_per_atom": 34.38, "magnetic_order": "antiferromagnetic", "kind_of_order_is_decided_in_this_method": false, "net_moment_μB_per_formula_unit": 0.0, "dimensions_of_bonding": 3, "is_polar": false, "nearest_neighbours_Å": {"Au–Te": 2.69, "Pa–Te": 3.14, "Rb–Te": 3.68}, "neighbours": {"Rb": "8 Te at 3.68 to 4.29 Å and 3 Au (1 at 3.73 and 2 at 3.79 Å)", "Au": "4 Te (2 at 2.69, 1 at 2.72 and 1 at 3.59 Å) and 2 Pa at 3.29 Å [AuTe₃ trigonal plane]", "Pa": "6 Te (4 at 3.14 and 2 at 3.20 Å) and 4 Au at 3.29 Å [PaTe₆ octahedron, angles 85 to 95°]", "Te1": "2 Au at 2.69 Å (117° apart), 1 Pa at 3.20 Å and 4 Rb (2 at 3.68, 1 at 4.06 and 1 at 4.29 Å)", "Te2": "2 Au at 2.72 and 3.59 Å, 2 Pa at 3.14 Å and 4 Rb (2 at 3.76 and 2 at 3.91 Å)"}, "lowest_mixture_of_other_formulas": [{"formula": "RbAuPaTe3", "space_group": "Cmcm", "share_of_atoms": 0.667, "formation_energy_eV_per_atom": -0.97, "structure_is_by_analogy": true}, {"formula": "RbAuTe", "space_group": "Pmma", "share_of_atoms": 0.333, "formation_energy_eV_per_atom": -0.741, "structure_is_from": "the Materials Project"}], "energy_above_that_mixture_meV_per_atom": 23}, "structure": {"cell": {"a": 17.81, "b": 4.586, "c": 8.172, "beta": 112.03}, "sites": [["Rb", "4i", 0.1422, 0, 0.5966], ["Au", "4i", 0.3682, 0, 0.78], ["Pa", "2a", 0, 0, 0], ["Te", "4i", 0.1936, 0, 0.1526], ["Te", "4i", 0.4841, 0, 0.2472]], "relaxed_in": "r²SCAN+rVV10", "before_relaxation": {"source": "a calculated one from the Alexandria database", "space_group": "C2/m", "cell": {"a": 18.727, "b": 4.618, "c": 8.332, "beta": 114}, "sites": [["Rb", "4i", 0.144, 0, 0.614], ["Au", "4i", 0.3708, 0, 0.7853], ["Pa", "2a", 0, 0, 0], ["Te", "4i", 0.1868, 0, 0.1453], ["Te", "4i", 0.4896, 0, 0.2485]]}}, "notes_on_the_results": {"notes": ["Through its 4 Te, Au shares faces with 2 Pa, an edge with 1 Au, and corners with 2 Au (Au–Te–Au 117°). Through its 6 Te, Pa shares faces with 4 Au, and edges with 2 Pa. That count leaves out Rb.", "The magnetic order is undecided, since the lowest states are too close to rank with confidence.", "Its gap is called direct or indirect in the zone of the magnetic cell, which is twice as large as the crystal's primitive cell and folds its bands. Spin–orbit coupling, which is left out, splits the 5f bands of protactinium, and may change the band gap markedly.", "Its bands and formation energy have no values with spin–orbit coupling, since the further runs for that didn't find the crystal's gap again, even without the coupling. In r²SCAN+rVV10 their gaps are 0.10 eV with it and 0.10 eV without it, on their own k-mesh."]}, "run_times": {"relaxation_and_ground_state": ["The learned potential PET-MAD, first guess at the structure, which DFT may not use (9 atoms): 18 s on 4 vCPUs (Intel Xeon).", "r²SCAN+rVV10 single point, 4 runs (9 atoms, spin-polarised): from 87 s (60 k-points, light settings) to 2.7 min (36 k-points) on 4 vCPUs (Intel Xeon), summing to 7.8 min.", "r²SCAN+rVV10 single point, 11 runs (spin-polarised): from 38 s (9 atoms, 72 k-points, light settings) to 20 min (18 atoms, 80 k-points) on 16 vCPUs (Intel Xeon), summing to 50 min.", "r²SCAN+rVV10 relaxation, 2 runs (spin-polarised): 2.7 min (18 atoms, 40 k-points, 2 steps) and 8.1 min (9 atoms, 60 k-points, 15 steps) on 16 vCPUs (Intel Xeon).", "r²SCAN+rVV10 relaxation (18 atoms, 40 k-points, spin-polarised, 2 steps): 4.5 min on 32 vCPUs (Intel Xeon).", "r²SCAN+rVV10 single point (9 atoms, 48 k-points, light settings): 15 s on 4 vCPUs (Intel Xeon).", "r²SCAN+rVV10 single point, 2 runs (18 atoms, 30 k-points, spin-polarised, light settings): 15 to 30 s each on 16 vCPUs.", "r²SCAN+rVV10 single point with band energies, 3 runs (18 atoms, spin-polarised): from 2.4 min (36 k-points, bands at 14 k-points) to 6.4 min (180 k-points, bands at 32 k-points) on 16 vCPUs, summing to 13 min.", "r²SCAN+rVV10+SOC single point with band energies (18 atoms, 36 k-points, bands at 14 k-points): 62 s on 16 vCPUs (AMD EPYC).", "Together these used 23 vCPU-hours."]}}